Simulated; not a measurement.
{"formula": "Co3Ni2Ir4", "space_group": "C2/m", "property": "orbital make-up of the electronic states", "method": {"name": "r²SCAN, with Löwdin's projections of the states", "program": "our DFT code", "known_error": "In our tests on 61 crystals, our DFT code and VASP agreed within 0.05 eV on a centre and 1 point on a share nine times in ten, but another choice of orbitals often changes a share by 10 to 60% of itself, and typically moves a centre by 0.1 eV, or by 0.3 for an early metal's d and 0.7 for a metal's p."}, "notes": ["Our DFT code projects the states on free atoms' orbitals, made orthogonal by Löwdin's method, and our own script averages over energy, so counts and shares are approximate.", "A shell's centre is the mean energy of the middle 80% of its filled states, over all its element's atoms, and its marks are the means around their 10% and 90% points. Its count includes its share of the bonds, so a formally empty shell has one too.", "Energies are from the Fermi level, and states are counted down to −12 eV. A shell may have gaps between its marks, so its centre is a mean and needn't be a level. Weight in a distant band can pull a mark far out, and the centre too.", "Densities of states are of both spins, and are converged to about 5%, except beside narrow peaks and in dips. Those at the Fermi level are averaged over about 0.1 eV, so beside a steep edge they take in its tail.", "The rest of the states lies in shells that aren't named, such as most elements' outer s, or in no orbital, as between the atoms. Most metals' empty p shells aren't projected on, so their neighbours' counts and shares take in part of that weight.", "These states are calculated without spin–orbit coupling, which would split Ir 5d.", "The remaining notes are on the crystal's structure and ground state.", "r²SCAN puts the magnetic metals Cr, Fe and Co too low in energy beside many of their compounds, so one that has been made can seem unstable, most of all where that element is among its competing phases.", "r²SCAN can give a metal moments that are too large, or that the real one lacks, and can choose the wrong order."], "values": {"filled_shells": {"Co 3d": {"electrons_per_atom": 7.6, "centre_eV": -2.88, "lower_mark_eV": -5.2, "upper_mark_eV": -0.8}, "Ni 3d": {"electrons_per_atom": 8.7, "centre_eV": -2.28, "lower_mark_eV": -4.3, "upper_mark_eV": -0.7}, "Ir 5d": {"electrons_per_atom": 8.0, "centre_eV": -3.84, "lower_mark_eV": -6.5, "upper_mark_eV": -0.8}}, "states_at_the_fermi_level_per_eV_per_atom": 0.95, "mean_states_per_eV_per_atom_in_ranges_from_the_fermi_level": {"−1.5 to 0 eV": 1.27, "−0.3 to 0 eV": 0.96, "0 to 0.3 eV": 1.05, "0 to 1.5 eV": 1.01}, "shares_at_the_fermi_level_percent": {"Ir 5d": 42, "Co 3d": 30, "Ni 3d": 21, "the rest": 7}, "states_at_the_fermi_level_per_eV_per_atom_of_its_element": {"Co 3d": 0.85, "Ni 3d": 0.9, "Ir 5d": 0.91}}, "structure": {"cell": {"a": 13.537, "b": 2.653, "c": 6.97, "beta": 115.47}, "sites": [["Co", "2a", 0, 0, 0], ["Co", "4i", 0.1482, 0, 0.671], ["Ni", "4i", 0.3323, 0, 0.0065], ["Ir", "4i", 0.1875, 0, 0.3247], ["Ir", "4i", 0.4825, 0, 0.6698]], "relaxed_in": "r²SCAN", "starting_structure": "a calculated one from the Alexandria database"}, "ground_state": {"method": "r²SCAN", "program": "our DFT code", "energy_above_hull_meV_per_atom": 66, "magnetic_order": "ferromagnetic"}, "notes_on_the_results": {"notes": ["Within 1.5 eV of the Fermi level the density of states, per eV and atom and averaged over about 0.1 eV, is highest (1.74) at −1.25 eV. Within 1.5 eV of the Fermi level it is lowest (0.50) at the upper end of that range."]}, "run_times": {"this_property": ["Our DFT code, r²SCAN single point with density of states (9 atoms, 1,176 k-points, 6,875-point k-mesh for the density of states, spin-polarised): 2.8 min on 16 vCPUs (AMD EPYC)."]}}